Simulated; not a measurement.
{"formula": "In2GaAs3", "space_group": "I-4m2", "property": "dielectric response", "method": {"name": "r²SCAN perturbation theory for the field, and r²SCAN+rVV10 finite displacements for the vibrations, at 0 K", "program": "dft", "known_error": "In our tests against measurements, in r²SCAN, electronic permittivities were typically 5% off (81 crystals)."}, "caution": "Some of these results are doubtful; see the notes after them.", "structure": {"cell": {"a": 4.19, "c": 17.892}, "sites": [["In", "4e", 0, 0, 0.3373], ["Ga", "2a", 0, 0, 0], ["As", "2c", 0, 0.5, 0.25], ["As", "4f", 0, 0.5, 0.5748]], "relaxed_in": "r²SCAN+rVV10", "starting_structure": "a calculated one from the Materials Project"}, "values": {"static_permittivity": null, "electronic_permittivity": null, "ionic_permittivity": null, "refractive_index": null, "principal_refractive_indices": null, "birefringence": null, "reflectance_below_the_gap": null, "electronic_polarisability_Å3_per_formula_unit": null, "static_permittivity_tensor": null, "electronic_permittivity_tensor": null, "born_charges_e": null, "infrared_active_frequencies_cm-1": null, "permittivity_that_each_adds": null, "other_optical_frequencies_cm-1": null, "highest_polar_longitudinal_frequency_cm-1": null}, "ground_state": {"method": "r²SCAN+rVV10", "program": "dft", "energy_above_hull_meV_per_atom": 21, "magnetic_order": "none"}, "notes_on_the_results": {"notes": ["The numbers that follow are only as calculated, and are too unsure to count as results. In r²SCAN+rVV10 the least direct gap is only 0.25 eV, under our limit of 0.3 eV, below which the response to a field may not be converged.", "Electronic permittivity ε∞, with the ions held: 13.13 in the plane of a and b and 12.69 along c, with a mean of 12.98. Well below the gap and above the vibrations, the mean gives a refractive index of 3.603, and the birefringence is 0.061, with the lower index for a field along c. The least direct gap is only 0.25 eV in r²SCAN, whose gaps are usually too narrow, so the electronic permittivity and the figures that follow from it may be too large. In our tests r²SCAN's ε∞ was 7% above measurement in GaAs, but 29% in Cu₂O, whose band edge has d states.", "Born charges in e, as means over directions: In +2.52, Ga +2.34 (principal values +1.92, +2.55 and +2.55), As1 −2.54, As2 −2.42 (principal values −2.75, −2.27 and −2.25).", "Static permittivity, with the ions free and the cell held: 15.9 in the plane of a and b and 15.2 along c, with a mean of 15.6. Of the 2.66 that the ions add to the mean permittivity, 1.00 comes from the vibration at 235 cm⁻¹ (kinetic energy 52% As and 47% Ga), 0.62 from that at 226 cm⁻¹ (64% As and 36% In) and 0.56 from that at 221 cm⁻¹ (67% As and 32% In). The lowest vibration that adds 0.1 or more is at 218 cm⁻¹ (67% As and 33% In), and adds 0.21. The polar vibrations' mean frequency, weighted by what each adds and taken over inverse squares, is 229 cm⁻¹. That leaves out those under 218 cm⁻¹, which together add only 0.09.", "Optical vibrations at Γ, without the longitudinal shift, in cm⁻¹: 51* (×2), 66* (×2), 138, 152*, 218* (×2), 221* (×2), 226*, 228, 235* (×2), 248*. Those marked * are infrared-active. The lowest optical vibration's kinetic energy is 66% In and 32% As, and the highest one's 55% Ga and 45% As. With the field that a long polar wave brings, the highest frequency in any direction is 258 cm⁻¹, and that vibration's kinetic energy is 49% As and 44% Ga.", "The remaining notes are on the crystal's structure and ground state.", "In r²SCAN+rVV10, a gap as narrow as this crystal's is often half the real one, or less."]}, "run_times": {"this_property": ["r²SCAN+rVV10 finite-difference Γ-point phonons with their ground state (6 atoms, 243 k-points): 44 s on 16 vCPUs (AMD EPYC).", "r²SCAN DFPT permittivity and Born charges with their ground state (6 atoms, 243 k-points, 1,125-point k-mesh for the density and further k-points of its own for the field's response): 41 s on 16 vCPUs (AMD EPYC).", "Together these used 23 vCPU-minutes."]}}